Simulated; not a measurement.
{"formula": "Rb2ZnPt2O6", "space_group": "C2/m", "property": "relaxed structure and formation energy", "method": {"name": "r²SCAN", "program": "our DFT code", "known_error": "On oxides and halides in our tests, it missed measured formation enthalpies by 0.07 eV per atom and volumes by 1% on average. Its competing phases and elements may have used any of our builds. Put on one zero, their energies agreed within 0.13 meV per atom in nine of ten, but about one magnetic run in fifty ended in another state."}, "notes": ["A learned potential took the relaxation's first steps, and DFT finished it. No distortion of lower symmetry was looked for, except any that an order of spins or orbitals brings, so the crystal may be unstable against one.", "The values with spin–orbit coupling rest on a further run, with no atom moved. All the others leave it out. In our tests on six compounds, our DFT code and VASP differed by 0.01 eV per atom on average in the coupling's effect on the formation energy.", "The hull is built from a list of measured and predicted phases of these elements, in the same method. Most of those were relaxed by a learned potential and then loosely by DFT, which in a few left the potential's cell as it was.", "In our tests the cohesive energies of 22 transition metals missed by 0.4 eV per atom on average, and a compound carries its elements' errors in proportion.", "A label such as O1 counts that element's sites, in the structure's order.", "The formation energy is relative to bcc Rb, hcp Zn, fcc Pt and O₂ molecules.", "Our list of phases has no other structure of this formula, so none was compared.", "The gap of an oxide of Zn, Cd, In or tetravalent Sn in r²SCAN is often half the real one.", "With spin–orbit coupling a gap in r²SCAN is usually too narrow, so it needn't be nearer the real one than the gap without."], "structure": {"cell": {"a": 5.441, "b": 9.469, "c": 6.525, "beta": 105.44}, "sites": [["Rb", "4g", 0, 0.1651, 0], ["Zn", "2c", 0, 0, 0.5], ["Pt", "4h", 0, 0.3338, 0.5], ["O", "4i", 0.2951, 0, 0.341], ["O", "8j", 0.2216, 0.1719, 0.6569]], "relaxed_in": "r²SCAN", "before_relaxation": {"source": "a guess, made by putting other elements into another crystal's structure, and relaxing or resizing it with learned potentials", "space_group": "C2/m", "cell": {"a": 5.425, "b": 9.45, "c": 6.551, "beta": 105.15}, "sites": [["Rb", "4g", 0, 0.1642, 0], ["Zn", "2c", 0, 0, 0.5], ["Pt", "4h", 0, 0.334, 0.5], ["O", "4i", 0.2929, 0, 0.3416], ["O", "8j", 0.2203, 0.1717, 0.6574]]}}, "values": {"formation_energy_eV_per_atom": -1.186, "energy_above_hull_meV_per_atom": 0, "cohesive_energy_eV_per_atom": 4.04, "band_gap_eV": 2.34, "gap_is_direct": false, "least_direct_gap_eV": 2.39, "density_g_per_cm3": 7.4, "volume_Å3_per_atom": 14.73, "magnetic_order": "none", "formation_energy_with_spin_orbit_eV_per_atom": -1.201, "band_gap_with_spin_orbit_eV": 2.24, "least_direct_gap_with_spin_orbit_eV": 2.35, "dimensions_of_bonding": 3, "is_polar": false, "nearest_neighbours_Å": {"Pt–O": 2.04, "Zn–O": 2.12, "Rb–O": 2.81}, "neighbours": {"Rb": "6 O (4 at 2.81 and 2 at 2.84 Å)", "Zn": "6 O (4 at 2.12 and 2 at 2.13 Å) [ZnO₆ octahedron, angles 80 to 100°]", "Pt": "6 O (4 at 2.04 and 2 at 2.05 Å) [PtO₆ octahedron, angles 79 to 99°]", "O1": "2 Pt at 2.04 Å, 1 Zn at 2.13 Å and 2 Rb at 2.84 Å", "O2": "2 Pt at 2.04 and 2.05 Å, 1 Zn at 2.12 Å and 2 Rb at 2.81 Å"}, "shortest_distances_of_other_pairs_Å": {"Rb–Rb": 3.13, "Zn–Pt": 3.14, "Pt–Pt": 3.15, "Rb–Zn": 3.62, "Rb–Pt": 3.63}, "lowest_mixture_of_other_formulas": [{"formula": "Rb2Pt3O7", "space_group": "P-1", "share_of_atoms": 0.436, "formation_energy_eV_per_atom": -0.962, "structure_is_by_analogy": true}, {"formula": "Rb3Pt2O6", "space_group": "R-3", "share_of_atoms": 0.3, "formation_energy_eV_per_atom": -1.129, "structure_is_by_analogy": true}, {"formula": "ZnO", "space_group": "P6_3mc", "share_of_atoms": 0.182, "formation_energy_eV_per_atom": -1.636, "structure_is_from": "the Materials Project"}, {"formula": "Rb3Pt2O4", "space_group": "Cmcm", "share_of_atoms": 0.082, "formation_energy_eV_per_atom": -1.184, "structure_is_by_analogy": true}], "energy_above_that_mixture_meV_per_atom": -33}, "notes_on_the_results": {"notes": ["Through its 6 O, Zn shares edges with 6 Pt. Through its 6 O, Pt shares edges with 3 Zn and 3 Pt. That count leaves out Rb.", "The relaxed crystal is itself among the listed phases, one built by analogy with a form of K₂ZnPt₂O₆.", "No moments survive from a start with parallel spins.", "The band gap is indirect, from the zone-boundary point k = (0, 1, 0) to a point near k = (0.66, 0, −0.37). The least direct gap lies at a point near k = (0.63, 0.03, −0.42). Here k is in the reciprocal axes of the conventional cell."]}, "run_times": {"relaxation_and_ground_state": ["The learned potential PET-MAD, first guess at the structure, which DFT may not use (11 atoms): 16 s on 4 vCPUs (AMD EPYC).", "Our DFT code, r²SCAN single point, 3 runs (11 atoms): from 10 s (40 k-points) to 17 s (245 k-points) on 4 vCPUs, summing to 40 s.", "Our DFT code, r²SCAN relaxation (11 atoms, 75 k-points, 5 steps): 22 s on 4 vCPUs (Intel Xeon).", "Our DFT code, r²SCAN single point with band energies (11 atoms, 80 k-points, bands at 116 k-points): 6 s on 16 vCPUs (AMD EPYC).", "Our DFT code, r²SCAN single point with band energies, 2 runs (11 atoms, 80 k-points): 21 s (bands at 51 k-points) and 34 s (bands at 68 k-points) on 4 vCPUs (Intel Xeon).", "Our DFT code, r²SCAN+SOC single point with band energies, 2 runs (11 atoms, 40 k-points): 7 s (bands at 14 k-points) and 12 s (with a search for the band edges over many further k-points) on 16 vCPUs.", "Together these used 16 vCPU-minutes."]}}